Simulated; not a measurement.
{"material": "V₂C on AlGaSb₂(001)", "family": "metallic compounds on III–V and II–VI semiconductors", "design": {"semiconductor": "AlGaSb2", "face": "(001)", "contact": "V2C"}, "name": "V₂C on AlGaSb₂(001)", "semiconductor": "AlGaSb2", "semiconductor_face": "(001)", "contact": "V2C", "contact_structure": "relaxed from COD 1533881", "contact_space_group": "Pbcn", "spin": "none, so any magnetic order is left out", "terminating_element": null, "segregated_element": null, "method": "Periodic cells of alternating semiconductor and contact, each with two interfaces and its own orientation of the contact, which takes the strain. The learned potential PET-MAD chose each cell's endings and arrangement. Our DFT code then relaxed all but the semiconductor's middle in r²SCAN (PAW, 480 eV). A barrier joins r²SCAN's Fermi level to the bulk's HSE06 band edges through the electrostatic potential in that middle, with spin–orbit coupling in the valence edge. It and the interface energy are means of the cell's two interfaces. The interface energy is against the bulk semiconductor and the strained contact, whose strain energy is the learned potential's, at the chemical potentials given, which are in the middle of any range that is left free, and against the pure element for any added atoms. That with no reservoir has each cell at the potentials that favour it least, of those that the two crystals allow with the difference between the two mixed elements held as given. A relaxation has settled once its forces are under 0.12 eV/Å and the next step promises under 0.03 eV, or once they are under 0.35 eV/Å and two steps have gained under 0.03 eV.", "check_against_measurements": {"summary": "This method failed its comparison with measurements on such contacts. Against 47 published barriers of cleanly laid contacts on III–V crystals, nearly all pure metals and two on an antimony-covered face, it was 0.30 eV off (root mean square), and 0.19 eV too low on average. The difference between two contacts on one crystal was 0.22 eV off, which is worse than the 0.17 eV of predicting none, though the difference between two semiconductors under one metal did beat that. These compounds, the ordered alloys and interface energies are unchecked. So these values are this method's, and aren't known to be a real contact's.", "properties": {}}, "notes": ["with one cell, the barrier is that of the arrangement found, and another search could give a different one", "every interface is clean and at 0 K; the search lets the outer 3 to 4 Å of each crystal mix, which for a reactive metal can take up most or all of the contact, as that may be only 11 Å thick", "the search is short and can miss the lowest arrangement, and the barriers have no image lowering or band bending", "the k-mesh is shifted to leave out the zone's centre, so states at a band's very edge aren't sampled; a negative barrier means that the Fermi level lies in the band, and its size is rough", "VASP supplied the band edges' small steps from the k-mesh to the true extrema, and the spin–orbit shift", "the two mixed elements' chemical potentials differ as the energies of formation of AlSb and GaSb do, or as nearly as the contact allows", "AlGaSb₂ is an ordered crystal, which stands for the alloy with equal parts", "a parent compound's calculated gap is 0.2 to 0.4 eV too narrow, so this crystal's is probably narrower than the real alloy's"], "caution": "Some of these results are doubtful; see the notes after them.", "electron_barrier_eV": 0.56, "hole_barrier_eV": 0.29, "hse06_band_gap_eV": 0.85, "interface_energy_J_per_m2": 1.17, "interface_energy_with_no_reservoir_J_per_m2": 1.63, "values_are": "means over the cells", "cells_without_a_result": 0, "barrier_standard_error_eV": 0.14, "barrier_standard_error_is": "from the 0.14 eV by which such a contact's cells usually scatter", "chemical_potentials_against_the_elements_eV": {"Al": -0.3, "Ga": -0.23, "Sb": -0.23, "V": -0.45, "C": -0.9}, "cells": [{"contact_face": "(110)", "contact_strains_percent": [5.9, -1.8], "area_angstrom2": 114.0, "formula": "C36Al24Ga25Sb54V84", "electron_barrier_eV": 0.56, "hole_barrier_eV": 0.29, "interface_energy_J_per_m2": 1.17, "k_mesh": [4, 2, 1], "largest_force_eV_per_angstrom": 0.109, "relaxation_settled": true, "thickest_mixed_layer_angstrom": 0.0, "contact_atoms": 120, "contact_atoms_over_3.6_angstrom_from_the_semiconductors": 69, "structure_from_the_learned_potential": {"lattice_angstrom": [[8.716, 0.0, 0.0], [0.0, 13.075, 0.0], [-4.061, 3.956, 37.856]], "species": ["V", "V", "V", "C", "V", "C", "C", "V", "V", "C", "C", "C", "V", "V", "C", "V", "V", "C", "C", "C", "V", "V", "C", "C", "V", "V", "V", "V", "V", "V", "V", "V", "V", "V", "V", "V", "Sb", "Sb", "Sb", "Sb", "Sb", "Sb", "Al", "Al", "Al", "Al", "Al", "Al", "Sb", "Sb", "Sb", "Sb", "Sb", "Sb", "Ga", "Ga", "Ga", "Ga", "Ga", "Ga", "Sb", "Sb", "Sb", "Sb", "Sb", "Sb", "Al", "Al", "Al", "Al", "Al", "Al", "Sb", "Sb", "Sb", "Sb", "Sb", "Sb", "Ga", "Ga", "Ga", "Ga", "Ga", "Ga", "Sb", "Sb", "Sb", "Sb", "Sb", "Sb", "Al", "Al", "Al", "Al", "Al", "Al", "Sb", "Sb", "Sb", "Sb", "Sb", "Sb", "Ga", "Ga", "Ga", "Ga", "Ga", "Ga", "Sb", "Sb", "Sb", "Sb", "Sb", "Sb", "Al", "Al", "Al", "Al", "Al", "Al", "Sb", "Sb", "Sb", "Sb", "Sb", "Sb", "Ga", "Ga", "Ga", "Ga", "Ga", "Ga", "Ga", "Sb", "Sb", "Sb", "Sb", "Sb", "Sb", "V", "V", "V", "V", "V", "V", "V", "V", "V", "V", "V", "V", "C", "V", "C", "C", "V", "C", "C", "C", "V", "V", "V", "V", "C", "V", "C", "C", "C", "C", "C", "V", "V", "V", "V", "V", "V", "V", "V", "V", "V", "V", "V", "V", "V", "V", "V", "V", "V", "V", "V", "V", "V", "V", "C", "C", "C", "C", "C", "C", "C", "C", "C", "C", "C", "C", "V", "V", "V", "V", "V", "V", "V", "V", "V", "V", "V", "V", "V", "V", "V", "V", "V", "V"], "cartesian_positions_angstrom": [[4.555, 2.626, -15.648], [1.675, 7.008, -15.632], [7.498, 11.378, -15.601], [3.649, 7.292, -15.662], [5.618, 7.676, -15.64], [6.522, 2.948, -15.638], [0.736, 5.139, -15.639], [8.483, 3.322, -15.602], [2.711, 12.018, -15.57], [6.601, 9.492, -15.593], [0.747, 11.666, -15.584], [3.625, 0.774, -15.582], [3.26, 9.158, -14.815], [6.107, 4.767, -14.795], [7.085, 0.152, -14.774], [5.142, 12.783, -14.751], [0.337, 0.427, -14.744], [7.11, 6.592, -14.791], [1.291, 8.828, -14.747], [4.156, 4.448, -14.753], [2.204, 4.061, -14.75], [8.059, 8.392, -14.72], [1.236, 2.277, -14.677], [4.253, 10.968, -14.672], [3.823, 6.315, -13.94], [8.663, 5.648, -13.925], [0.967, 10.656, -13.833], [6.72, 1.995, -13.841], [2.836, 1.402, -13.814], [5.953, 10.132, -13.815], [6.132, 6.884, -13.132], [4.189, 3.383, -13.062], [3.242, 11.153, -12.992], [0.261, 2.621, -12.988], [1.628, 8.152, -12.905], [7.281, 12.719, -12.892], [4.217, 8.544, -12.322], [4.776, 0.401, -12.196], [6.793, 4.344, -12.181], [1.991, 4.993, -12.151], [1.117, 12.873, -12.094], [7.814, 8.757, -12.051], [2.394, 2.257, -11.092], [6.806, 1.822, -10.985], [1.822, 10.014, -10.941], [6.541, 11.037, -10.956], [6.575, 6.611, -10.546], [2.08, 7.141, -10.464], [4.228, 10.856, -9.474], [4.51, 2.222, -9.331], [0.197, 2.178, -9.332], [8.637, 10.844, -9.194], [4.33, 6.576, -9.119], [8.696, 6.504, -8.988], [0.04, -0.019, -7.725], [8.724, 4.256, -7.661], [8.692, 8.748, -7.611], [4.327, -0.041, -7.807], [4.356, 4.345, -7.694], [4.363, 8.806, -7.705], [6.537, 13.075, -6.152], [6.537, 4.358, -6.152], [6.537, 8.716, -6.152], [2.179, 0.0, -6.152], [2.179, 4.358, -6.152], [2.179, 8.716, -6.152], [6.537, 10.896, -4.608], [6.537, 2.179, -4.608], [6.537, 6.537, -4.608], [2.179, 10.896, -4.608], [2.179, 2.179, -4.608], [2.179, 6.537, -4.608], [0.0, 10.896, -3.064], [8.716, 2.179, -3.064], [8.716, 6.537, -3.064], [4.358, 10.896, -3.064], [4.358, 2.179, -3.064], [4.358, 6.537, -3.064], [0.0, 0.0, -1.532], [8.716, 4.358, -1.532], [8.716, 8.716, -1.532], [4.358, 0.0, -1.532], [4.358, 4.358, -1.532], [4.358, 8.716, -1.532], [6.537, 13.075, 0.0], [6.537, 4.358, 0.0], [6.537, 8.716, 0.0], [2.179, 0.0, 0.0], [2.179, 4.358, 0.0], [2.179, 8.716, 0.0], [6.537, 10.896, 1.544], [6.537, 2.179, 1.544], [6.537, 6.537, 1.544], [2.179, 10.896, 1.544], [2.179, 2.179, 1.544], [2.179, 6.537, 1.544], [0.0, 10.896, 3.088], [8.716, 2.179, 3.088], [8.716, 6.537, 3.088], [4.358, 10.896, 3.088], [4.358, 2.179, 3.088], [4.358, 6.537, 3.088], [0.0, 0.0, 4.62], [8.716, 4.358, 4.62], [8.716, 8.716, 4.62], [4.358, 0.0, 4.62], [4.358, 4.358, 4.62], [4.358, 8.716, 4.62], [6.537, 13.075, 6.152], [6.537, 4.358, 6.152], [6.537, 8.716, 6.152], [2.179, 0.0, 6.152], [2.179, 4.358, 6.152], [2.179, 8.716, 6.152], [6.712, 10.926, 7.677], [6.537, 2.142, 7.596], [6.482, 6.571, 7.73], [2.352, 10.877, 7.726], [2.109, 2.196, 7.676], [2.058, 6.513, 7.77], [4.372, 2.086, 9.073], [8.631, 2.128, 9.183], [0.17, 10.962, 9.216], [4.6, 11.004, 9.271], [4.256, 6.444, 9.314], [8.554, 6.625, 9.387], [5.202, 4.182, 10.395], [7.774, 4.296, 10.536], [7.958, 8.986, 10.745], [0.326, 13.094, 10.873], [4.6, 0.132, 10.882], [5.128, 9.648, 11.538], [3.355, 7.114, 11.785], [6.862, 12.509, 12.585], [2.913, 11.758, 12.644], [3.897, 3.726, 12.684], [6.047, 7.032, 12.696], [0.156, 3.012, 12.714], [0.929, 8.218, 12.777], [7.142, 9.525, 13.301], [6.57, 4.408, 13.408], [1.775, 5.437, 13.483], [0.729, 0.284, 13.459], [4.621, 0.931, 13.47], [3.623, 9.046, 13.547], [3.998, 6.051, 14.326], [5.08, 11.02, 14.32], [6.974, 1.669, 14.345], [2.166, 2.31, 14.377], [1.173, 10.422, 14.41], [8.018, 6.638, 14.433], [6.679, 10.102, 15.163], [5.728, 8.287, 15.189], [0.841, 12.289, 15.182], [6.662, 3.54, 15.194], [7.609, 11.949, 15.19], [3.76, 1.385, 15.205], [0.887, 5.736, 15.228], [3.761, 7.918, 15.202], [2.812, 12.665, 15.216], [8.618, 3.959, 15.248], [4.713, 3.221, 15.237], [1.81, 7.588, 15.289], [4.302, 5.064, 16.086], [8.145, 9.038, 16.055], [7.201, 0.701, 16.079], [4.3, 11.586, 16.087], [1.387, 2.865, 16.115], [7.193, 7.207, 16.112], [1.391, 9.446, 16.119], [5.239, 0.327, 16.095], [2.346, 4.676, 16.125], [6.266, 5.348, 16.115], [0.45, 1.006, 16.122], [3.364, 9.743, 16.132], [6.847, 2.547, 16.939], [1.043, 11.301, 16.942], [3.962, 6.914, 16.936], [2.948, 1.891, 16.96], [5.86, 10.607, 16.92], [0.047, 6.239, 16.982], [7.38, 12.746, 17.848], [1.567, 8.38, 17.857], [4.485, 4.03, 17.869], [3.47, 12.095, 17.87], [6.391, 7.727, 17.87], [0.564, 3.361, 17.89], [6.968, 4.914, 18.699], [1.162, 0.564, 18.707], [4.068, 9.28, 18.667], [5.094, 1.234, 18.707], [7.996, 9.946, 18.683], [2.185, 5.581, 18.715], [6.049, 3.05, 18.725], [0.229, 11.772, 18.708], [3.14, 7.409, 18.706], [3.125, 0.872, 18.728], [6.031, 9.586, 18.702], [0.216, 5.216, 18.741], [0.769, 2.372, 19.638], [3.676, 11.099, 19.597], [6.575, 6.728, 19.624], [6.561, 0.19, 19.614], [0.751, 8.905, 19.599], [3.666, 4.545, 19.623], [7.52, 2.004, 19.648], [1.707, 10.733, 19.62], [4.614, 6.367, 19.622], [5.641, 11.397, 19.621], [8.535, 7.032, 19.65], [2.732, 2.686, 19.644], [0.399, 4.225, 20.485], [3.335, 12.957, 20.471], [6.224, 8.592, 20.458], [5.227, 3.566, 20.478], [8.115, 12.275, 20.444], [2.315, 7.936, 20.446], [0.979, 1.352, 21.414], [3.846, 10.054, 21.338], [6.727, 5.712, 21.412], [5.749, 0.712, 21.4], [8.635, 9.391, 21.36], [2.827, 5.083, 21.383]]}, "structure_relaxed_in_r2scan": {"lattice_angstrom": [[8.716, 0.0, 0.0], [0.0, 13.075, 0.0], [-4.047, 3.95, 37.832]], "species": ["V", "V", "V", "C", "V", "C", "C", "V", "V", "C", "C", "C", "V", "V", "C", "V", "V", "C", "C", "C", "V", "V", "C", "C", "V", "V", "V", "V", "V", "V", "V", "V", "V", "V", "V", "V", "Sb", "Sb", "Sb", "Sb", "Sb", "Sb", "Al", "Al", "Al", "Al", "Al", "Al", "Sb", "Sb", "Sb", "Sb", "Sb", "Sb", "Ga", "Ga", "Ga", "Ga", "Ga", "Ga", "Sb", "Sb", "Sb", "Sb", "Sb", "Sb", "Al", "Al", "Al", "Al", "Al", "Al", "Sb", "Sb", "Sb", "Sb", "Sb", "Sb", "Ga", "Ga", "Ga", "Ga", "Ga", "Ga", "Sb", "Sb", "Sb", "Sb", "Sb", "Sb", "Al", "Al", "Al", "Al", "Al", "Al", "Sb", "Sb", "Sb", "Sb", "Sb", "Sb", "Ga", "Ga", "Ga", "Ga", "Ga", "Ga", "Sb", "Sb", "Sb", "Sb", "Sb", "Sb", "Al", "Al", "Al", "Al", "Al", "Al", "Sb", "Sb", "Sb", "Sb", "Sb", "Sb", "Ga", "Ga", "Ga", "Ga", "Ga", "Ga", "Ga", "Sb", "Sb", "Sb", "Sb", "Sb", "Sb", "V", "V", "V", "V", "V", "V", "V", "V", "V", "V", "V", "V", "C", "V", "C", "C", "V", "C", "C", "C", "V", "V", "V", "V", "C", "V", "C", "C", "C", "C", "C", "V", "V", "V", "V", "V", "V", "V", "V", "V", "V", "V", "V", "V", "V", "V", "V", "V", "V", "V", "V", "V", "V", "V", "C", "C", "C", "C", "C", "C", "C", "C", "C", "C", "C", "C", "V", "V", "V", "V", "V", "V", "V", "V", "V", "V", "V", "V", "V", "V", "V", "V", "V", "V"], "cartesian_positions_angstrom": [[4.545, 2.649, -15.658], [1.697, 7.009, -15.661], [7.502, 11.386, -15.636], [3.656, 7.299, -15.67], [5.622, 7.663, -15.649], [6.508, 2.949, -15.627], [0.724, 5.137, -15.621], [8.476, 3.312, -15.582], [2.724, 12.004, -15.583], [6.58, 9.491, -15.607], [0.744, 11.669, -15.591], [3.6, 0.782, -15.596], [3.281, 9.173, -14.812], [6.118, 4.778, -14.794], [7.081, 0.15, -14.812], [5.136, 12.804, -14.786], [0.343, 0.429, -14.736], [7.123, 6.592, -14.804], [1.306, 8.826, -14.759], [4.161, 4.48, -14.754], [2.217, 4.055, -14.737], [8.083, 8.399, -14.785], [1.238, 2.269, -14.658], [4.275, 10.979, -14.685], [3.824, 6.342, -13.958], [8.655, 5.646, -13.92], [0.955, 10.654, -13.867], [6.685, 1.956, -13.841], [2.848, 1.395, -13.83], [5.945, 10.103, -13.843], [6.137, 6.851, -13.143], [4.098, 3.4, -13.061], [3.219, 11.099, -13.0], [0.214, 2.575, -12.983], [1.686, 8.1, -12.941], [7.311, 12.8, -12.922], [4.262, 8.553, -12.331], [4.791, 0.38, -12.226], [6.814, 4.344, -12.206], [2.017, 5.076, -12.197], [1.153, 12.847, -12.117], [7.833, 8.725, -12.126], [2.43, 2.236, -11.085], [6.829, 1.85, -10.952], [1.819, 9.982, -10.936], [6.523, 11.043, -11.008], [6.501, 6.645, -10.55], [2.068, 7.161, -10.419], [4.229, 10.859, -9.473], [4.534, 2.207, -9.323], [0.239, 2.194, -9.337], [8.615, 10.84, -9.234], [4.301, 6.561, -9.063], [8.649, 6.517, -9.002], [0.043, -0.024, -7.733], [8.725, 4.273, -7.66], [8.687, 8.76, -7.611], [4.331, -0.049, -7.79], [4.357, 4.31, -7.669], [4.367, 8.82, -7.691], [6.537, 13.075, -6.152], [6.537, 4.358, -6.152], [6.537, 8.716, -6.152], [2.179, 0.0, -6.152], [2.179, 4.358, -6.152], [2.179, 8.716, -6.152], [6.537, 10.896, -4.608], [6.537, 2.179, -4.608], [6.537, 6.537, -4.608], [2.179, 10.896, -4.608], [2.179, 2.179, -4.608], [2.179, 6.537, -4.608], [0.0, 10.896, -3.064], [8.716, 2.179, -3.064], [8.716, 6.537, -3.064], [4.358, 10.896, -3.064], [4.358, 2.179, -3.064], [4.358, 6.537, -3.064], [0.0, 0.0, -1.532], [8.716, 4.358, -1.532], [8.716, 8.716, -1.532], [4.358, 0.0, -1.532], [4.358, 4.358, -1.532], [4.358, 8.716, -1.532], [6.537, 13.075, 0.0], [6.537, 4.358, 0.0], [6.537, 8.716, 0.0], [2.179, 0.0, 0.0], [2.179, 4.358, 0.0], [2.179, 8.716, 0.0], [6.537, 10.896, 1.544], [6.537, 2.179, 1.544], [6.537, 6.537, 1.544], [2.179, 10.896, 1.544], [2.179, 2.179, 1.544], [2.179, 6.537, 1.544], [0.0, 10.896, 3.088], [8.716, 2.179, 3.088], [8.716, 6.537, 3.088], [4.358, 10.896, 3.088], [4.358, 2.179, 3.088], [4.358, 6.537, 3.088], [0.0, 0.0, 4.62], [8.716, 4.358, 4.62], [8.716, 8.716, 4.62], [4.358, 0.0, 4.62], [4.358, 4.358, 4.62], [4.358, 8.716, 4.62], [6.537, 13.075, 6.152], [6.537, 4.358, 6.152], [6.537, 8.716, 6.152], [2.179, 0.0, 6.152], [2.179, 4.358, 6.152], [2.179, 8.716, 6.152], [6.679, 10.928, 7.688], [6.554, 2.142, 7.605], [6.453, 6.571, 7.741], [2.34, 10.878, 7.746], [2.127, 2.2, 7.678], [2.038, 6.515, 7.772], [4.388, 2.123, 9.087], [8.652, 2.163, 9.199], [0.146, 10.993, 9.236], [4.583, 10.995, 9.325], [4.223, 6.446, 9.344], [8.534, 6.66, 9.399], [5.236, 4.214, 10.43], [7.777, 4.335, 10.567], [7.894, 9.032, 10.762], [0.324, 13.119, 10.878], [4.593, 0.17, 10.871], [5.099, 9.647, 11.597], [3.428, 7.192, 11.805], [6.871, 12.494, 12.624], [2.877, 11.815, 12.676], [3.914, 3.707, 12.706], [6.084, 6.971, 12.7], [0.135, 2.973, 12.734], [0.907, 8.19, 12.788], [7.138, 9.453, 13.323], [6.632, 4.42, 13.449], [1.826, 5.48, 13.476], [0.704, 0.324, 13.469], [4.654, 0.85, 13.485], [3.504, 9.153, 13.58], [4.016, 6.086, 14.323], [5.048, 11.057, 14.335], [7.0, 1.643, 14.361], [2.179, 2.334, 14.39], [1.192, 10.392, 14.376], [8.02, 6.614, 14.422], [6.641, 10.099, 15.158], [5.703, 8.277, 15.205], [0.83, 12.28, 15.157], [6.663, 3.512, 15.204], [7.603, 11.928, 15.188], [3.756, 1.393, 15.191], [0.88, 5.72, 15.21], [3.745, 7.934, 15.187], [2.788, 12.669, 15.262], [8.608, 3.937, 15.266], [4.708, 3.217, 15.224], [1.791, 7.567, 15.283], [4.31, 5.061, 16.066], [8.119, 9.024, 16.036], [7.202, 0.688, 16.079], [4.308, 11.576, 16.093], [1.416, 2.864, 16.11], [7.203, 7.192, 16.095], [1.37, 9.438, 16.098], [5.228, 0.326, 16.09], [2.347, 4.692, 16.105], [6.262, 5.338, 16.122], [0.445, 1.004, 16.131], [3.352, 9.726, 16.159], [6.846, 2.532, 16.945], [1.031, 11.285, 16.918], [3.965, 6.913, 16.933], [2.989, 1.9, 16.962], [5.886, 10.611, 16.929], [0.068, 6.235, 16.974], [7.366, 12.71, 17.824], [1.553, 8.351, 17.828], [4.47, 3.999, 17.84], [3.466, 12.112, 17.841], [6.38, 7.732, 17.844], [0.562, 3.369, 17.857], [6.96, 4.916, 18.674], [1.154, 0.562, 18.673], [4.063, 9.274, 18.646], [5.096, 1.219, 18.692], [7.996, 9.926, 18.673], [2.186, 5.573, 18.675], [6.038, 3.045, 18.722], [0.222, 11.758, 18.697], [3.131, 7.4, 18.7], [3.12, 0.866, 18.734], [6.027, 9.57, 18.714], [0.209, 5.206, 18.736], [0.788, 2.374, 19.6], [3.703, 11.098, 19.564], [6.592, 6.724, 19.598], [6.584, 0.19, 19.583], [0.772, 8.903, 19.569], [3.68, 4.547, 19.59], [7.533, 2.013, 19.634], [1.726, 10.736, 19.594], [4.617, 6.372, 19.615], [5.67, 11.382, 19.632], [8.555, 7.023, 19.648], [2.75, 2.681, 19.646], [0.419, 4.211, 20.477], [3.362, 12.934, 20.468], [6.244, 8.562, 20.468], [5.248, 3.591, 20.47], [8.152, 12.312, 20.439], [2.336, 7.962, 20.443], [0.962, 1.326, 21.368], [3.842, 10.025, 21.314], [6.7, 5.693, 21.386], [5.762, 0.707, 21.355], [8.639, 9.383, 21.319], [2.827, 5.09, 21.342]]}}], "notes_on_the_results": {"notes": ["in cell 1 the two interfaces together are rich in the semiconductor's anions, as the search could choose among a face's endings and add atoms; a real contact with fewer to draw on could have another barrier", "the search could add or remove atoms at the chemical potentials given, as if from a reservoir, and the interface energy includes what that gained; had the two crystals been their only source, with pure elements left over or the alloy's proportions shifted, the same cells would give 1.63 J/m², or less if those elements reacted in turn", "along (001) this ordered alloy is a stack of pure planes, and the search tried only three of each face's four endings, so which parent compound's layer meets the contact, and a surplus of up to a plane, may come from that limit or from only a slight preference"]}, "run_times": ["structure search with the learned potential PET-MAD, 2 runs (223 to 258 atoms): 1,676 to 1,814 s each on 16 vCPUs (AMD EPYC).", "r²SCAN relaxation in our DFT code (223 atoms): 238 s on 60 vCPUs (AMD EPYC).", "r²SCAN single point in our DFT code (223 atoms): 694 s on 60 vCPUs (AMD EPYC)."]}